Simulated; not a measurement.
{"formula": "RuPdPt6", "space_group": "P4/mmm", "property": "altermagnetism and spin splitting", "method": {"name": "r²SCAN", "program": "dft", "known_error": "Its classing of a given order agreed with a second analysis for all 137 antiferromagnets in our tests, so it is as sure as the calculated order and structure."}, "notes": ["In the calculated order, spins are opposed in half of the Ru–Ru pairs at 3.93 Å and in all at 5.55 Å. The real crystal's pattern can be another.", "The values leave out spin–orbit coupling.", "The remaining notes are on the crystal's structure and ground state.", "The magnetic orders were compared without spin–orbit coupling, which is strong on Ru, and can change which is lowest.", "r²SCAN can give a metal moments that are too large, or that the real one lacks, and can choose the wrong order."], "structure": {"cell": {"a": 3.925, "c": 7.835}, "sites": [["Ru", "1a", 0, 0, 0], ["Pd", "1b", 0, 0, 0.5], ["Pt", "1c", 0.5, 0.5, 0], ["Pt", "1d", 0.5, 0.5, 0.5], ["Pt", "4i", 0, 0.5, 0.2456]], "relaxed_in": "r²SCAN", "starting_structure": "a calculated one from the Alexandria database"}, "values": {"is_altermagnet": false, "largest_spin_moment_within_a_sphere_μB": 1.76}, "ground_state": {"method": "r²SCAN", "program": "dft", "energy_above_hull_meV_per_atom": 7, "magnetic_order": "antiferromagnetic"}, "notes_on_the_results": {"notes": ["It isn't an altermagnet, since a translation takes one spin's atoms to the other's, which makes the two spins' bands the same at every k-point. None of the orders that were searched is one."]}}